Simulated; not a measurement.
{"formula": "Pt2Al", "space_group": "Pnma", "property": "shifts of the vibrations at Γ with pressure", "method": {"name": "harmonic modes at Γ, from force constants by perturbation theory in r²SCAN, in cells with 2% less and more volume, with the shape and atoms relaxed", "program": "The DFT code, with our own scripts for the modes and their slopes", "known_error": "In our only test on a metal, Sb, the slope was nearly twice the measured one, while in 14 insulators without moments, half of 62 measured slopes, all under 10 cm⁻¹ per GPa, were met within 0.4."}, "notes": ["A Grüneisen parameter is −d ln ν/d ln V, and a slope is that times the frequency over the bulk modulus, both at zero pressure and 0 K.", "In our tests, two codes' Grüneisen parameters differed by up to 0.15 for lines above 170 cm⁻¹, and mostly by up to 0.4 for those from 90 to 150, and none under 90 was compared. For a line near 90 cm⁻¹ that pressure softens fast, they were −5.9 and −4.4.", "In our tests on 20 non-magnetic metals in r²SCAN, 1.5 times the k-points along each axis changed the highest line's Grüneisen parameter by 3% or less in 18, and by 10 and 14% in the other two.", "The k-points can move a metal's low modes far: in our tests a denser mesh raised one by half in one metal, and made a large imaginary one real in another.", "The values leave out spin–orbit coupling."], "caution": "Some of these results are doubtful; see the notes after them.", "values": {"highest_mode_slope_cm-1_per_GPa": 2.9, "highest_mode_gruneisen_parameter": 1.99, "least_gruneisen_parameter_of_modes_from_50_cm-1": 1.9, "modes": [{"frequency_cm-1": 60, "symmetry": "Au", "allowed_in": "neither Raman nor infrared", "gruneisen_parameter": 3.5, "slope_cm-1_per_GPa": 0.9, "kinetic_energy_and_motion": "Pt 96%"}, {"frequency_cm-1": 60, "symmetry": "Ag", "allowed_in": "Raman", "gruneisen_parameter": 2.8, "slope_cm-1_per_GPa": 0.8, "kinetic_energy_and_motion": "Pt 96%"}, {"frequency_cm-1": 74, "symmetry": "B1u", "allowed_in": "infrared", "gruneisen_parameter": 1.9, "slope_cm-1_per_GPa": 0.6, "kinetic_energy_and_motion": "Pt 94%"}, {"frequency_cm-1": 75, "symmetry": "B3u", "allowed_in": "infrared", "gruneisen_parameter": 3.2, "slope_cm-1_per_GPa": 1.1, "kinetic_energy_and_motion": "Pt 98%"}, {"frequency_cm-1": 83, "symmetry": "B1g", "allowed_in": "Raman", "gruneisen_parameter": 2.5, "slope_cm-1_per_GPa": 0.9, "kinetic_energy_and_motion": "Pt 99%"}, {"frequency_cm-1": 84, "symmetry": "Ag", "allowed_in": "Raman", "gruneisen_parameter": 2.0, "slope_cm-1_per_GPa": 0.8, "kinetic_energy_and_motion": "Pt 89%"}, {"frequency_cm-1": 88, "symmetry": "B2g", "allowed_in": "Raman", "gruneisen_parameter": 3.1, "slope_cm-1_per_GPa": 1.2, "kinetic_energy_and_motion": "Pt 99%"}, {"frequency_cm-1": 93, "symmetry": "B3g", "allowed_in": "Raman", "gruneisen_parameter": 2.9, "slope_cm-1_per_GPa": 1.2, "kinetic_energy_and_motion": "Pt 97%"}, {"frequency_cm-1": 94, "symmetry": "Ag", "allowed_in": "Raman", "gruneisen_parameter": 2.4, "slope_cm-1_per_GPa": 1.0, "kinetic_energy_and_motion": "Pt 99%"}, {"frequency_cm-1": 102, "symmetry": "B2g", "allowed_in": "Raman", "gruneisen_parameter": 2.0, "slope_cm-1_per_GPa": 0.9, "kinetic_energy_and_motion": "Pt 90%"}, {"frequency_cm-1": 108, "symmetry": "B3u", "allowed_in": "infrared", "gruneisen_parameter": 2.9, "slope_cm-1_per_GPa": 1.4, "kinetic_energy_and_motion": "Pt 98%"}, {"frequency_cm-1": 114, "symmetry": "Au", "allowed_in": "neither Raman nor infrared", "gruneisen_parameter": 2.7, "slope_cm-1_per_GPa": 1.4, "kinetic_energy_and_motion": "Pt 100%"}, {"frequency_cm-1": 118, "symmetry": "B2g", "allowed_in": "Raman", "gruneisen_parameter": 2.7, "slope_cm-1_per_GPa": 1.4, "kinetic_energy_and_motion": "Pt 99%"}, {"frequency_cm-1": 125, "symmetry": "B3g", "allowed_in": "Raman", "gruneisen_parameter": 2.2, "slope_cm-1_per_GPa": 1.3, "kinetic_energy_and_motion": "Pt 97%"}, {"frequency_cm-1": 128, "symmetry": "B3u", "allowed_in": "infrared", "gruneisen_parameter": 2.2, "slope_cm-1_per_GPa": 1.3, "kinetic_energy_and_motion": "Pt 98%"}, {"frequency_cm-1": 132, "symmetry": "Ag", "allowed_in": "Raman", "gruneisen_parameter": 2.4, "slope_cm-1_per_GPa": 1.4, "kinetic_energy_and_motion": "Pt 92%"}, {"frequency_cm-1": 133, "symmetry": "B1u", "allowed_in": "infrared", "gruneisen_parameter": 3.1, "slope_cm-1_per_GPa": 1.9, "kinetic_energy_and_motion": "Pt 100%"}, {"frequency_cm-1": 135, "symmetry": "B1g", "allowed_in": "Raman", "gruneisen_parameter": 2.2, "slope_cm-1_per_GPa": 1.3, "kinetic_energy_and_motion": "Pt 90%"}, {"frequency_cm-1": 140, "symmetry": "B2u", "allowed_in": "infrared", "gruneisen_parameter": 2.5, "slope_cm-1_per_GPa": 1.6, "kinetic_energy_and_motion": "Pt 100%"}, {"frequency_cm-1": 166, "symmetry": "B1u", "allowed_in": "infrared", "gruneisen_parameter": 2.9, "slope_cm-1_per_GPa": 2.1, "kinetic_energy_and_motion": "Pt 100%"}, {"frequency_cm-1": 168, "symmetry": "B2g", "allowed_in": "Raman", "gruneisen_parameter": 2.8, "slope_cm-1_per_GPa": 2.1, "kinetic_energy_and_motion": "Pt 96%"}, {"frequency_cm-1": 216, "symmetry": "B3u", "allowed_in": "infrared", "gruneisen_parameter": 2.41, "slope_cm-1_per_GPa": 2.3, "kinetic_energy_and_motion": "Al 91%"}, {"frequency_cm-1": 223, "symmetry": "B1u", "allowed_in": "infrared", "gruneisen_parameter": 2.35, "slope_cm-1_per_GPa": 2.4, "kinetic_energy_and_motion": "Al 94%"}, {"frequency_cm-1": 236, "symmetry": "Ag", "allowed_in": "Raman", "gruneisen_parameter": 2.43, "slope_cm-1_per_GPa": 2.6, "kinetic_energy_and_motion": "Al 81%, Pt 19%"}, {"frequency_cm-1": 253, "symmetry": "B2g", "allowed_in": "Raman", "gruneisen_parameter": 2.19, "slope_cm-1_per_GPa": 2.5, "kinetic_energy_and_motion": "Al 87%"}, {"frequency_cm-1": 303, "symmetry": "B2u", "allowed_in": "infrared", "gruneisen_parameter": 2.28, "slope_cm-1_per_GPa": 3.1, "kinetic_energy_and_motion": "Al 93%"}, {"frequency_cm-1": 307, "symmetry": "Ag", "allowed_in": "Raman", "gruneisen_parameter": 2.13, "slope_cm-1_per_GPa": 2.9, "kinetic_energy_and_motion": "Al 95%"}, {"frequency_cm-1": 309, "symmetry": "B1g", "allowed_in": "Raman", "gruneisen_parameter": 2.33, "slope_cm-1_per_GPa": 3.2, "kinetic_energy_and_motion": "Al 89%"}, {"frequency_cm-1": 310, "symmetry": "B1u", "allowed_in": "infrared", "gruneisen_parameter": 2.13, "slope_cm-1_per_GPa": 3.0, "kinetic_energy_and_motion": "Al 94%"}, {"frequency_cm-1": 313, "symmetry": "Au", "allowed_in": "neither Raman nor infrared", "gruneisen_parameter": 2.15, "slope_cm-1_per_GPa": 3.0, "kinetic_energy_and_motion": "Al 96%"}, {"frequency_cm-1": 319, "symmetry": "B2g", "allowed_in": "Raman", "gruneisen_parameter": 1.95, "slope_cm-1_per_GPa": 2.8, "kinetic_energy_and_motion": "Al 97%"}, {"frequency_cm-1": 319, "symmetry": "B3g", "allowed_in": "Raman", "gruneisen_parameter": 2.16, "slope_cm-1_per_GPa": 3.1, "kinetic_energy_and_motion": "Al 94%"}, {"frequency_cm-1": 328, "symmetry": "B3u", "allowed_in": "infrared", "gruneisen_parameter": 1.99, "slope_cm-1_per_GPa": 2.9, "kinetic_energy_and_motion": "Al 97%"}], "bulk_modulus_GPa": 223, "percent_change_of_axes_for_1_percent_of_volume": {"a": 0.37, "b": 0.27, "c": 0.36}}, "structure": {"cell": {"a": 5.419, "b": 4.07, "c": 7.939}, "sites": [["Pt", "4c", 0.0454, 0.25, 0.2092], ["Pt", "4c", 0.1593, 0.25, 0.5684], ["Al", "4c", 0.1892, 0.25, 0.8962]], "relaxed_in": "r²SCAN", "starting_structure": "a calculated one from the Materials Project"}, "ground_state": {"method": "r²SCAN", "program": "dft", "energy_above_hull_meV_per_atom": 0, "magnetic_order": "none"}, "notes_on_the_results": {"notes": ["If it's really a metal, free electrons largely hide the infrared lines.", "A separate calculation of its harmonic spectrum, by frozen waves, found no imaginary mode at its own wavevectors."]}, "run_times": {"this_property": ["r²SCAN relaxation in a fixed cell, 8 runs (12 atoms, 500 k-points): from 10 s (3 steps) to 25 s (2 steps) on 16 vCPUs, summing to 2.1 min.", "r²SCAN DFPT Γ-point phonons with their ground state, 3 runs (12 atoms, 500 k-points): 11 to 23 min each on 16 vCPUs, summing to 48 min.", "Together these used 13 vCPU-hours."]}}